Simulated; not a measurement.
{"formula": "Dy2O3", "space_group": "Ia-3", "property": "core-level shift in X-ray photoemission", "of": {"line": "O 1s", "reference": "IrO₂, in space group 136"}, "method": {"name": "r²SCAN without spin–orbit coupling, with a core electron taken out of one atom in a supercell of 40 atoms, and the valence electrons relaxed (ΔSCF). Our own script subtracts the reference crystal's result", "program": "VASP 6.6.1, with our DFT code and pydefect 0.10.1 for a charged supercell's images", "known_error": "In our tests on 16 lines of oxides with a gap, 11 shifts were 0.4 to 1.5 eV above the measured ones, by 1.1 on average, and the others, which were Ti's and those of the narrow-gap Bi₂O₂Se, were up to 0.8 below them."}, "notes": ["The hole leaves the supercell charged. The screening part includes a correction of +0.65 eV for its periodic images, with the electrons' permittivity of 3.8 that our DFT code gives in r²SCAN.", "Counted from the valence band's top, as the known error's measurements of such crystals are too, a shift tells as much of that top as of the atom's charge. Counted from the Fermi level, as most spectra are, the line would lie higher by up to that top's real distance from the conduction band. The top is r²SCAN's, whose error differs between kinds of state, so a small shift between two crystals with unlike tops may be the functional's.", "The 4f electrons of Dy are held in the core, so the line is counted from a valence band's top that leaves out their levels, though those may be the real crystal's highest filled ones.", "A positive shift is a higher binding energy than the reference's. The initial-state part is from the level's depth in the ground state, and the screening part is positive where the hole is screened less well than in the reference. Satellites, vibrations and surfaces are left out.", "The level's depth is from the crystal's own cell, and the screening part from two runs of the supercell with the same settings, with the hole and without. There the hole's atom is a species of its own, and the others may have softer PAW files.", "The reference was calculated at its measured structure.", "The remaining notes are on the crystal's structure and ground state.", "Dy is calculated as trivalent, with its 4f electrons held in the core, so their moment and levels are left out. Its PAW file is pslibrary's, regenerated with an added f projector that was set by agreement with VASP.", "The gap in r²SCAN is usually too narrow, but the 4f levels that are left out, above all Pr's and Tb's, can really lie inside a wide gap, and make the real one narrower still."], "caution": "The crystal's structure or ground state is in some doubt; see the notes after the results.", "structure": {"cell": {"a": 10.598}, "sites": [["Dy", "8a", 0, 0, 0], ["Dy", "24d", 0.2825, 0, 0.25], ["O", "48e", 0.0986, 0.141, 0.6295]], "relaxed_in": "r²SCAN", "starting_structure": "a calculated one from the Materials Project"}, "values": {"binding_energy_from_the_valence_band_top_eV": 527.46, "binding_energy_shift_eV": -2.54, "initial_state_part_eV": -4.22, "screening_part_eV": 1.69, "counted_from": "the valence band's top", "reference_counted_from": "the Fermi level"}, "ground_state": {"method": "r²SCAN", "program": "our DFT code", "energy_above_hull_meV_per_atom": 0, "magnetic_order_without_4f_moments": "none"}, "notes_on_the_results": {"notes": ["The remaining notes are on the crystal's structure and ground state.", "Only estimates put some other structures of this formula higher, so one may still be lower. They rest partly on a stored DFT result in VASP's r²SCAN+rVV10, shifted by a fit to the scale of our DFT code's r²SCAN, and partly on a structure that a learned potential relaxed, and DFT didn't."]}, "run_times": {"this_property": ["Our DFT code, r²SCAN DFPT permittivity and Born charges with their ground state (40 atoms, 3×3×3 k-mesh): 91 s on 16 vCPUs (AMD EPYC).", "pydefect, image-charge correction: 1 s on 4 vCPUs (Intel Xeon).", "Its runs, timed or not, include those on its reference."]}}